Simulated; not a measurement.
{"formula": "Na2SrPuBr8", "space_group": "P2/m", "property": "relaxed structure and formation energy", "method": {"name": "r²SCAN+rVV10", "program": "dft", "known_error": "On compounds of Pa to Cm in our tests, with or without rVV10, it missed over 50 measured formation enthalpies by 0.07 to 0.08 eV per atom and 147 volumes by 2.2% on average."}, "notes": ["A learned potential took the relaxation's first steps, and DFT finished it. No distortion of lower symmetry was looked for, except any that an order of spins or orbitals brings, so the crystal may be unstable against one.", "The values with spin–orbit coupling rest on a further run, with no atom moved and the spins started along c. All the others leave it out. With Pa to Cm we haven't tested the coupling's effect on the formation energy against measurement, and it can differ much between functionals and between programs.", "The hull is built from a list of measured and predicted phases of these elements, in the same method. Most of those were relaxed by a learned potential and then loosely by DFT, which in a few left the potential's cell as it was.", "In our tests the cohesive energies of Th to Cm missed by up to 1 eV per atom.", "The density takes Pu's mass number as 244.", "A label such as Br1 counts that element's sites, in the structure's order.", "Our list of phases has no other structure of this formula, so none was compared.", "A partly filled 5f shell has several states in r²SCAN, and a calculation can end in one that is up to 0.1 eV per atom above the lowest, with another gap and another ranking of the magnetic orders.", "The moments on plutonium are the spins alone, without the orbital moment, which opposes the spin and is usually as large or larger. The real moments on plutonium, and their order, may be quite different, or they may vanish.", "Plutonium has no stable isotope, so this crystal is radioactive.", "Its gap is called direct or indirect in the zone of the magnetic cell, which is twice as large as the crystal's primitive cell and folds its bands. r²SCAN puts the filled 5f levels of plutonium too high and the empty ones too low, so the real gap may be much wider than r²SCAN's, as it was by 1.5 to 2 eV in our tests of three dioxides.", "r²SCAN+rVV10 can choose the wrong magnetic order, or give one to a crystal that really has none."], "caution": "Some of these results are doubtful; see the notes after them.", "structure": {"cell": {"a": 6.653, "b": 8.778, "c": 6.84, "beta": 91.88}, "sites": [["Na", "2i", 0, 0.2411, 0], ["Sr", "1g", 0.5, 0, 0.5], ["Pu", "1h", 0.5, 0.5, 0.5], ["Br", "2m", 0.2422, 0, 0.1465], ["Br", "2n", 0.2526, 0.5, 0.1699], ["Br", "4o", 0.2556, 0.2763, 0.6508]], "relaxed_in": "r²SCAN+rVV10", "before_relaxation": {"source": "a calculated one from the Alexandria database", "space_group": "P2/m", "cell": {"a": 6.865, "b": 8.999, "c": 7.1, "beta": 92.91}, "sites": [["Na", "2i", 0, 0.2385, 0], ["Sr", "1g", 0.5, 0, 0.5], ["Pu", "1h", 0.5, 0.5, 0.5], ["Br", "2m", 0.2253, 0, 0.1666], ["Br", "2n", 0.2451, 0.5, 0.186], ["Br", "4o", 0.2795, 0.2769, 0.6591]]}}, "values": {"formation_energy_eV_per_atom": -1.815, "energy_above_hull_meV_per_atom": 51, "cohesive_energy_eV_per_atom": 3.46, "band_gap_eV": 0.45, "gap_is_direct": false, "least_direct_gap_eV": 0.5, "density_g_per_cm3": 4.23, "volume_Å3_per_atom": 33.27, "magnetic_order": "antiferromagnetic", "kind_of_order_is_decided_in_this_method": false, "net_moment_μB_per_formula_unit": 0.0, "formation_energy_with_spin_orbit_eV_per_atom": -1.819, "band_gap_with_spin_orbit_eV": 0.59, "dimensions_of_bonding": 3, "is_polar": false, "nearest_neighbours_Å": {"Pu–Br": 2.75, "Na–Br": 2.82, "Sr–Br": 2.92}, "neighbours": {"Na": "6 Br (2 at 2.82, 2 at 2.99 and 2 at 3.03 Å) [NaBr₆ octahedron, angles 83 to 97°]", "Sr": "6 Br (2 at 2.92 and 4 at 3.11 Å) [SrBr₆ octahedron, angles 78 to 102°]", "Pu": "6 Br (2 at 2.75 and 4 at 2.77 Å) [PuBr₆ octahedron]", "Br1": "2 Na at 2.82 Å and 1 Sr at 2.92 Å", "Br2": "1 Pu at 2.75 Å and 2 Na at 3.03 Å", "Br3": "1 Pu at 2.77 Å, 1 Na at 2.99 Å and 1 Sr at 3.11 Å"}, "lowest_mixture_of_other_formulas": [{"formula": "Na2PuBr6", "space_group": "Pnnm", "share_of_atoms": 0.75, "formation_energy_eV_per_atom": -1.68, "structure_is_from": "Alexandria"}, {"formula": "SrBr2", "space_group": "P4/n", "share_of_atoms": 0.25, "formation_energy_eV_per_atom": -2.424, "structure_is_from": "the Materials Project"}], "energy_above_that_mixture_meV_per_atom": 51}, "notes_on_the_results": {"notes": ["Through its 6 Br, Na shares edges with 2 Na, and corners with 4 Sr and 4 Pu. Through its 6 Br, Sr shares edges with 2 Pu, and corners with 8 Na. Through its 6 Br, Pu shares edges with 2 Sr, and corners with 8 Na.", "The formation energy is relative to bcc Na, fcc Sr (ferromagnetic in r²SCAN+rVV10, unlike the real metal; the moments lower that metal by about 8 meV per Sr atom), distorted δ-Pu (not its usual form, antiferromagnetic in r²SCAN+rVV10, unlike the real metal) and solid Br₂.", "The magnetic order is undecided, since the orders that were compared may have ended in different structures or states.", "Against the structure on which the magnetic orders were first compared, the lowest one's relaxation strains the crystal by up to 2.0% and shifts atoms by up to 0.07 Å.", "Spin–orbit coupling changes the gap by at most a third, and on average narrows the direct gaps by under a third of the least one, so the bands are taken not to be inverted by it."]}, "run_times": {"relaxation_and_ground_state": ["The learned potential PET-OMat, first guess at the structure, which DFT may not use (12 atoms): 9 s on 4 vCPUs (Intel Xeon).", "r²SCAN+rVV10 single point (12 atoms, 24 k-points, spin-polarised): 2.1 min on 4 vCPUs (Intel Xeon).", "r²SCAN+rVV10 single point, 17 runs (spin-polarised): from 12 s (12 atoms, 60 k-points, light settings) to 9.8 min (24 atoms, 24 k-points, light settings) on 16 vCPUs, summing to 31 min.", "r²SCAN+rVV10 relaxation, 2 runs (spin-polarised): 2.3 min (12 atoms, 48 k-points, 13 steps) and 6.2 min (24 atoms, 24 k-points, 8 steps) on 16 vCPUs.", "r²SCAN+rVV10 single point with band energies, 3 runs (24 atoms, spin-polarised): from 95 s (16 k-points, bands at 13 k-points) to 2.6 min (60 k-points, bands at 26 k-points) on 16 vCPUs (Intel Xeon), summing to 6.4 min.", "r²SCAN+rVV10+SOC single point with band energies, 2 runs (24 atoms, 16 k-points): 13 min (bands at 13 k-points) and 51 min (with a search for the band edges over many further k-points) on 16 vCPUs (Intel Xeon).", "Together these used 30 vCPU-hours."]}}